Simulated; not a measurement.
{"reaction": "GeCl4(OMe2) → GeCl4 + Me2O", "what": "Loss of OMe2 from tetrachloro(dimethyl ether)germanium as a neutral molecule, in the gas", "ligands": {"OMe2": "dimethyl ether"}, "about": "Each species is calculated as one uncharged molecule in vacuum, in its lowest form found, whatever its form in a real solid, liquid or vapour. Molecules are chosen to fill series, and some have never been made.", "series": ["Loss of OMe2 from MCl4(OMe2) as a neutral molecule, in the gas", "Loss of L from GeCl4L as a neutral molecule, in the gas"], "method": {"program": "The DFT code, in Gaussian basis sets, with all electrons and scalar relativity (X2C).", "structures": "Shapes, conformers and spins were searched with the learned potential OrbMol-v2. The lowest few of each spin were then relaxed in PBE0-D3(BJ), which also gave the harmonic vibrations. That used x2c-TZVPPall on C and H, and the energies' basis on other atoms.", "energies": "Single points on those structures, each with a search for lower electronic states, in x2c-TZVPPall (quadruple zeta from K on) with added diffuse functions, and with no counterpoise correction. Open shells are unrestricted, and so is a singlet where that lowers it. Each species has the spin that is lowest in ωB97M-V, which is the main method. ωB97M(2) is a double hybrid.", "CCSD(T)": "On restricted Hartree–Fock orbitals, in x2c-TZVPPall, plus MP2's change on going to x2c-QZVPPall with added diffuse functions. Hf to Hg instead have cc-pwCVTZ-PP and cc-pwCVQZ-PP, with core potentials. The valence is correlated, with any shells just under it, and the rest is frozen. It isn't extrapolated to a complete basis.", "thermal_terms": "An ideal gas at 1 bar, of rigid rotors with PBE0-D3(BJ)'s unscaled harmonic vibrations. The entropy of modes under about 100 cm⁻¹ is damped by Grimme's formula. Only one conformer counts, so entropies and free energies of floppy molecules are rough. All the methods share these terms, and the spin–orbit shift.", "charges_and_bond_orders": "Intrinsic charges and spin populations come from the DFT code's own form of intrinsic atomic orbitals, and bond orders are Wiberg–Mayer indices in similar orbitals.", "spin_orbit_coupling": "Only degenerate radicals' first-order lowering is counted, from their PBE0 orbitals, or for a free atom from the DFT code's built-in PBE atom."}, "check_against_measurements": "This reaction counts as unchecked, as the check had too few cases like it. On 25 measured binding enthalpies of neutral ligands (mostly CO on transition metals, and amines and ethers on group 13), ωB97M-V is off by a mean of 13 kJ/mol (12%), and misses the marks that were set beforehand.", "check_of_the_search": "Of 139 random reactions that were searched again, with 2.5 times the effort and other random starts, 0 of 263 species and 2 of 32 saddles came out over 4 kJ/mol lower. The largest fall in a barrier was 41 kJ/mol (13%). The reaction enthalpies moved by a mean of 0.1 kJ/mol (0.04%). That leaves out 1 whose repeat hadn't ended.", "products_less_reactants": {"enthalpy_at_298_K_kJ_per_mol": {"ωB97M-V": 15.1, "PBE0-D3(BJ)": 12.5, "r²SCAN-D4": 12.5, "ωB97M(2)": 14.2, "CCSD(T)": 14.6}, "agreement": "The 5 values agree on its sign. They span 3 kJ/mol, or 18% of ωB97M-V's.", "its_parts_kJ_per_mol": {"ωB97M-V electronic energy": 20.6, "spin–orbit shift": 0.0, "PBE0-D3(BJ) zero-point energy": -2.9, "heating to 298 K": -2.6}, "PBE0-D3(BJ)_entropy_at_298_K_J_per_mol_K": 126, "ωB97M-V_Gibbs_energy_at_1_bar_kJ_per_mol": {"298 K": -22, "500 K": -52, "700 K": -81}, "D3(BJ)_dispersion's_part_of_PBE0's_value_kJ_per_mol": 13.3}, "the_broken_bond_in_PBE0-D3(BJ)": {"ligand": "OMe2", "binds": "not bonded to the centre", "distances_Å": {"Ge–O": 3.304}, "bond_order": 0.0, "ligand's_intrinsic_charge_e": 0.0, "ligand's_Bader_charge_e": 0.0, "electronic_energy_to_part_the_unrelaxed_fragments_kJ_per_mol": 20, "their_relaxation_afterwards_kJ_per_mol": {"the rest": -2, "the ligand": 0}}, "ceilings_on_the_rate": {"method": "A rough ceiling, as no path was searched: the equilibrium constant, times the rate at which the two products would rejoin if every collision of hard spheres 5 Å across did so, and at most kT/h. A barrier to rejoining, a change of spin or the need to line up makes the real rate lower, perhaps by powers of ten. It's the forward rate alone, in the high-pressure limit, so a small molecule at a reactor's pressure can be far slower, and a surface far faster. The rates aren't checked against measurements, and an error of 10 kJ/mol changes one 8-fold at 300 °C. The methods share their entropies, whose error can be tenfold too, and isn't in the spread.", "200 °C": "In every method it's at the cap that kT/h sets, 10^13.0 per s, so the energies don't limit it.", "300 °C": "In every method it's at the cap that kT/h sets, 10^13.1 per s, so the energies don't limit it.", "400 °C": "In every method it's at the cap that kT/h sets, 10^13.1 per s, so the energies don't limit it."}, "species": [{"species": "GeCl4(OMe2)", "name": "tetrachloro(dimethyl ether)germanium", "formula": "C2H6Cl4GeO", "spin": "singlet", "starts_relaxed": {"by the learned potential": 40, "by DFT, until clearly higher": 4}, "in_PBE0-D3(BJ)": {"bonds_to_the_centre": [{"ligand": "Cl", "count": 4, "distances_Å": {"Ge–Cl": 2.115}, "bond_order": 0.89, "relaxed_force_constant_N_per_m": 269, "ligand's_intrinsic_charge_e": -0.26}, {"ligand": "OMe2", "count": 1, "binds": "not bonded to the centre", "distances_Å": {"Ge–O": 3.304}, "bond_order": 0.0, "ligand's_intrinsic_charge_e": 0.0}], "angles_degrees": {"Cl–Ge–Cl": [107, 108, 111]}, "centre's_charge_e": {"intrinsic": 1.03, "Bader": 2.0}, "dipole_moment_D": 1.82, "highest_filled_level_eV": -7.68, "orbital_gap_eV": 5.32, "zero_point_energy_kJ_per_mol": 227.5, "entropy_at_298_K_J_per_mol_K": 487, "strongest_harmonic_infrared_bands_[cm⁻¹,km/mol]": [[444, 96], [456, 149], [1216, 94], [3000, 66], [3044, 105]], "atoms_Å": "Ge 0.000 0.000 0.000; Cl -1.030 -1.040 1.528; Cl 2.051 -0.502 -0.028; Cl -0.147 2.070 0.439; Cl -0.895 -0.317 -1.886; C 0.906 -3.952 0.348; O 0.196 -3.238 -0.628; C -1.042 -3.833 -0.908; H 1.852 -3.438 0.511; H 0.353 -3.990 1.296; H 1.108 -4.979 0.020; H -0.914 -4.857 -1.281; H -1.681 -3.864 -0.016; H -1.531 -3.234 -1.674"}}, {"species": "GeCl4", "name": "germanium tetrachloride", "formula": "Cl4Ge", "spin": "singlet", "starts_relaxed": {"by the learned potential": 16, "by DFT, until clearly higher": 3}, "in_PBE0-D3(BJ)": {"bonds_to_the_centre": [{"ligand": "Cl", "count": 4, "distances_Å": {"Ge–Cl": 2.113}, "bond_order": 0.9, "relaxed_force_constant_N_per_m": 276, "ligand's_intrinsic_charge_e": -0.26}], "angles_degrees": {"Cl–Ge–Cl": [109, 110]}, "centre's_charge_e": {"intrinsic": 1.03, "Bader": 1.99}, "dipole_moment_D": 0.0, "highest_filled_level_eV": -9.67, "orbital_gap_eV": 7.15, "zero_point_energy_kJ_per_mol": 15.0, "entropy_at_298_K_J_per_mol_K": 348, "strongest_harmonic_infrared_bands_[cm⁻¹,km/mol]": [[167, 23], [456, 248]], "atoms_Å": "Ge 0.000 0.000 0.000; Cl -0.201 1.581 -1.387; Cl -1.105 0.449 1.744; Cl 2.038 -0.244 0.501; Cl -0.732 -1.786 -0.858"}}, {"species": "Me2O", "name": "dimethyl ether", "formula": "C2H6O", "smiles": "COC", "spin": "singlet"}], "notes_on_the_results": {"remarks": ["In the lowest form found, OMe2 is only loosely held, over 1.3 times the sum of the covalent radii from the centre."]}, "run_times": ["search over shapes, conformers and spins, with the learned potential OrbMol-v2, 3 runs (5 to 14 atoms): 13 to 85 s each on 4 vCPUs (AMD EPYC).", "PBE0-D3(BJ) relaxations and vibrations, in the DFT code (14 atoms): 255 s on 8 vCPUs (AMD EPYC).", "single points in four functionals, with PBE0's charges and bond orders, in the DFT code (14 atoms): 123 s on 8 vCPUs (AMD EPYC).", "PBE0-D3(BJ) relaxations and vibrations, in the DFT code, 2 runs (5 to 9 atoms): 11 to 120 s each on 4 vCPUs (AMD EPYC).", "single points in four functionals, with PBE0's charges and bond orders, in the DFT code, 2 runs (5 to 9 atoms): 22 to 26 s each on 4 vCPUs (AMD EPYC).", "CCSD(T) in a triple-zeta basis, and MP2 in a quadruple-zeta one, in the DFT code (14 atoms): 347 s on 16 vCPUs (AMD EPYC).", "CCSD(T) in a triple-zeta basis, and MP2 in a quadruple-zeta one, in the DFT code, 2 runs (5 to 9 atoms): 9 to 21 s each on 8 vCPUs (AMD EPYC).", "PBE0-D3(BJ) single points of the two unrelaxed fragments, in the DFT code (5 atoms): 7 s on 4 vCPUs (AMD EPYC)."]}